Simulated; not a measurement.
{"formula": "TaFeCoGa", "space_group": "F-43m", "property": "orbital make-up of the electronic states", "method": {"name": "r²SCAN, with Löwdin's projections of the states", "program": "our DFT code", "known_error": "In our tests on 61 crystals, our DFT code and VASP agreed within 0.05 eV on a centre and 1 point on a share nine times in ten, but another choice of orbitals often changes a share by 10 to 60% of itself, and typically moves a centre by 0.1 eV, or by 0.3 for an early metal's d and 0.7 for a metal's p."}, "notes": ["Our DFT code projects the states on free atoms' orbitals, made orthogonal by Löwdin's method, and our own script averages over energy, so counts and shares are approximate.", "A shell's centre is the mean energy of the middle 80% of its filled states, over all its element's atoms, and its marks are the means around their 10% and 90% points. Its count includes its share of the bonds, so a formally empty shell has one too.", "Energies are from the Fermi level, and states are counted down to −12 eV, or −17 for Ta 5d, Ga 4s and Ga 4p. A shell may have gaps between its marks, so its centre is a mean and needn't be a level. Weight in a distant band can pull a mark far out, and the centre too.", "Densities of states are of both spins, and are converged to about 5%, except beside narrow peaks and in dips. Those at the Fermi level are averaged over about 0.1 eV, so beside a steep edge they take in its tail.", "The rest of the states lies in shells that aren't named, such as most elements' outer s, or in no orbital, as between the atoms. Most metals' empty p shells aren't projected on, so their neighbours' counts and shares take in part of that weight.", "These states are calculated without spin–orbit coupling, which would split Ta 5d.", "The remaining notes are on the crystal's structure and ground state.", "r²SCAN puts the magnetic metals Cr, Fe and Co too low in energy beside many of their compounds, so one that has been made can seem unstable, most of all where that element is among its competing phases.", "r²SCAN can give a metal moments that are too large, or that the real one lacks, and can choose the wrong order."], "caution": "The crystal's structure or ground state is in some doubt; see the notes after the results.", "structure": {"cell": {"a": 5.929}, "sites": [["Ta", "4a", 0, 0, 0], ["Fe", "4c", 0.25, 0.25, 0.25], ["Co", "4d", 0.75, 0.75, 0.75], ["Ga", "4b", 0.5, 0.5, 0.5]], "relaxed_in": "r²SCAN", "starting_structure": "a calculated one from the Open Quantum Materials Database"}, "values": {"filled_shells": {"Ta 5d": {"electrons_per_atom": 4.1, "centre_eV": -3.15, "lower_mark_eV": -6.1, "upper_mark_eV": -1.3}, "Fe 3d": {"electrons_per_atom": 6.9, "centre_eV": -2.03, "lower_mark_eV": -4.0, "upper_mark_eV": -0.9}, "Co 3d": {"electrons_per_atom": 7.8, "centre_eV": -2.6, "lower_mark_eV": -4.3, "upper_mark_eV": -1.1}, "Ga 4s": {"electrons_per_atom": 1.1, "centre_eV": -8.05, "lower_mark_eV": -9.6, "upper_mark_eV": -4.1}, "Ga 4p": {"electrons_per_atom": 2.7, "centre_eV": -3.97, "lower_mark_eV": -6.5, "upper_mark_eV": -1.4}}, "states_at_the_fermi_level_per_eV_per_atom": 0.28, "mean_states_per_eV_per_atom_in_ranges_from_the_fermi_level": {"−1.5 to 0 eV": 0.9, "−0.3 to 0 eV": 0.27, "0 to 0.3 eV": 0.3, "0 to 1.5 eV": 0.55}, "shares_at_the_fermi_level_percent": {"Co 3d": 30, "Fe 3d": 30, "Ta 5d": 20, "Ga 4p": 11, "Ga 4s": 1, "the rest": 8}, "states_at_the_fermi_level_per_eV_per_atom_of_its_element": {"Ta 5d": 0.22, "Fe 3d": 0.34, "Co 3d": 0.34, "Ga 4s": 0.008, "Ga 4p": 0.13}}, "ground_state": {"method": "r²SCAN", "program": "our DFT code", "energy_above_hull_meV_per_atom": 30, "magnetic_order": "antiferromagnetic"}, "notes_on_the_results": {"notes": ["Within 1.5 eV of the Fermi level the density of states, per eV and atom and averaged over about 0.1 eV, is highest (2.13) at −1.40 eV. Within 1.5 eV of the Fermi level it is lowest (0.26) at −0.20 eV.", "The remaining notes are on the crystal's structure and ground state.", "In its magnetic order, a distortion strains the crystal by up to 2.6%, which is averaged out in the structure that is given."]}, "run_times": {"this_property": ["Our DFT code, r²SCAN single point with density of states (16 atoms, 7×7×7 k-mesh, 13×13×13 k-mesh for the density of states, spin-polarised): 3.3 min on 16 vCPUs (AMD EPYC)."]}}